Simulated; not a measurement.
{"formula": "Y2CuSn6", "space_group": "Cmmm", "property": "plasma frequency and Fermi velocity", "method": {"name": "r²SCAN", "program": "The DFT code and BoltzTraP2 26.3.1", "known_error": "In our tests on 28 metals, its plasma frequencies missed the measured ones by 13% in the median and were mostly too high, most of all in the magnets Fe and FeSn, at 1.7 and 2.6 times the measured."}, "notes": ["BoltzTraP2 interpolated the bands from 2895 irreducible k-points. The sums over the Fermi surface are at 300 K, without spin–orbit coupling. The plasma frequency is Drude's, unscreened. All electrons are taken to have one mean free path λ, which isn't calculated. Correlations that make electrons heavier are left out.", "The remaining notes are on the crystal's structure and ground state.", "r²SCAN puts grey tin, the reference for Sn, about 0.1 eV per atom too far below white tin, the metal (against the real difference in Mehl et al., arXiv:2010.07168). So a metal's formation energy can be about 0.1 eV too high for each Sn atom, as our fit to measured intermetallics also finds, with a wide scatter. That changes its energy above the hull only where elemental Sn is a competing phase."], "structure": {"cell": {"a": 4.387, "b": 22.56, "c": 4.493}, "sites": [["Y", "4i", 0, 0.1761, 0], ["Cu", "2c", 0.5, 0, 0.5], ["Sn", "4i", 0, 0.4307, 0], ["Sn", "4j", 0, 0.0713, 0.5], ["Sn", "4j", 0, 0.2938, 0.5]], "relaxed_in": "r²SCAN", "starting_structure": "a calculated one from the Open Quantum Materials Database"}, "values": {"plasma_frequency_eV": 4.43, "rms_fermi_velocity_1e5_m_per_s": 8.39, "resistivity_times_mean_free_path_1e-16_ohm_m2": 22.5, "lowest_plasma_frequency_eV": 2.7, "highest_plasma_frequency_eV": 5.43, "resistivity_times_mean_free_path_along_best_axis_1e-16_ohm_m2": 15.1, "resistivity_times_mean_free_path_along_worst_axis_1e-16_ohm_m2": 50.1}, "ground_state": {"method": "r²SCAN", "program": "dft", "energy_above_hull_meV_per_atom": 21, "magnetic_order": "none"}, "notes_on_the_results": {"notes": ["The plasma frequency is 5.43 eV along a, 4.71 along c and 2.70 along b, with a root mean square of 4.43. On their own k-mesh, these sums have 0.26 states per eV and atom at the Fermi level.", "The resistivity times λ is 15.1 × 10⁻¹⁶ Ω m² along a, 21.1 along c and 50.1 along b, with a harmonic mean of 22.5."]}, "run_times": {"this_property": ["r²SCAN single point with band energies, 10 runs (9 atoms, 243 k-points): from 12 s (bands at 176 k-points) to 44 s (bands at 1,447 k-points) on 16 vCPUs (AMD EPYC), summing to 3.5 min.", "BoltzTraP2, band interpolation and Boltzmann transport, 5 runs (9 atoms): from 5 s (5 bands, 85 irreducible k-points) to 63 s (6 bands, 2,895 irreducible k-points) on 4 vCPUs (AMD EPYC), summing to 93 s.", "Together these used 61 vCPU-minutes."]}}